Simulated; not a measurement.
{"title": "A matched pair for the selective deposition of HfO₂: HfCl₄, with PhPO₃H₂ as the inhibitor, on Ru(0001) and on HfO₂", "precursor": "HfCl₄ [hafnium tetrachloride]", "inhibitor": "PhPO₃H₂ [phenylphosphonic acid]", "series": ["Selective deposition: HfCl₄ [hafnium tetrachloride], after each inhibitor, on two surfaces. The first is bare Ru(0001), and the second is amorphous HfO₂ with 6.7 OH per nm²"], "method": "Plane-wave PAW DFT, on periodic slabs. Learned potentials quenched any glass and proposed the poses and paths, and r²SCAN+rVV10 refined the lowest, so it gives the structures, bond lengths and charges. The other functionals' energies are single points on those structures, with hybrids only where the slab has a gap. A lower pose or path may exist, and only a few sorts of first reaction were searched. On a layer those were up to three sorts at what is left of the surface, and one attack on the inhibitor.", "known_errors": "Such calculations failed our test of whether they predict a measured selectivity. A kinetic rule, which we fixed beforehand, turned their energies into a call of growth on one surface, on the other, or with no selectivity. It was right for 22 of 50 published cases (44%), where always saying “no selectivity” is right for 25. Of the 25 selective cases it got 6 and had 3 backwards, and it called 9 of the other 25 selective. Where all the functionals agreed it was right for 19 of 38. On 24 further cases it got 11, as does that same guess. This tests the slabs, the energies and that rule together, and says nothing of any one energy's accuracy. The simpler comparisons of rates that are given here weren't tested themselves, and neither they nor the methods' agreement should be read as a forecast of whether or where a film grows. Each surface is one small, ideal patch, which is taken to stay as it is. A rate is that of the most reactive site that was found, however scarce, so a face with few such sites can seem as reactive as one with many. Steps, grain boundaries, dirt, later reactions, the precursor's decomposition in the gas and the growth of nuclei are left out, so a ratio of first steps' rates isn't a film's selectivity. This method's transition states missed our check against measurements: r²SCAN+rVV10 put 18 of 19, mostly of small molecules on silicon and metals, lower against the gas than experiments do, and was off by 0.38 eV on average (76% of their mean size, or 3.7 decades in a rate at 250 °C), and rev-vdW-DF2 by 0.30 eV (59%). A second check judged r²SCAN+rVV10's mean errors by pass marks that we fixed beforehand. Its measurements are mostly of small molecules, and its desorptions mostly of weakly bound ones, near 200 K. The 55 free-energy barriers to desorption from metals were 22% off, mostly too high, which passes, but is no better than guessing one value for all (rev-vdW-DF2 was 30% off, mostly too low, and misses). Without Au and Ag r²SCAN+rVV10's error is 32%, which would miss. The 31 on bare oxides and graphite were 18% off, which passes (rev-vdW-DF2 was 29% off, and misses). The 20 prefactors of desorption were 1.5 decades off, mostly too high, which only just passes, but is no better than guessing one value for all. The 16 free-energy barriers to a first reaction on metals were 26% off, mostly too low, which misses (rev-vdW-DF2 was 26% off, mostly too low, and misses). The 14 free-energy barriers to a layer's decomposition on metals were 51% off, mostly too high, which misses, and is no better than guessing one value for all (rev-vdW-DF2 was 50% off, and misses). The worst was four times too high, in a perfect layer that left its fragments no free site, and 3 more layers gave no value. The 10 chances that a precursor reacts at a collision were 4.2 decades off, too high in 8, which misses, and is no better than guessing one value for all (rev-vdW-DF2 was 4.0 decades off, too high in 8, and misses). About half of those references are our estimates from the dose that saturates a face, whereas the calculation is for its best site. The 12 chances that H₂ or CH₄ reacts at a collision with a metal were 1.6 decades off, too high in 12, which passes (rev-vdW-DF2 was 1.0 decades off, too high in 10, and passes). The 43 full layers' densities were 27% off, which misses. On metals the outcome was right for 42 of 43 molecules that react on heating, and 18 of 27 that leave whole, which misses. Another 5 of its slowest cases hadn't ended. No rate was checked for a precursor of Mo, Ru or Hf, on a native oxide, or for any precursor on a layer.", "definitions": "Energies are electronic ones, in eV, with no zero-point term. A binding energy, a top and a reaction energy count from the surface and the molecule apart, and are negative where they lie lower. A reaction's top is its highest saddle, or what stands in for one, and its products may lie higher still. Its barrier is that top above the whole molecule's bound state, as it's given. No barrier was searched between that state and the gas or a path's start, so the desorption barrier is taken as the binding's size. A reaction's values are those of the site where its path was followed, and its product may lie lower at another. A table of the fastest reaction's rates takes each method's own fastest at each temperature. But on a layer each reaction's way in from the gas was followed too, and gives the top where it's the harder step. A layer's loss counts from the intact layer, with any co-reactant apart. It's that of one of the better-held molecules, so a weaker one may go sooner, and the last ones later. A method that has no value for it is given r²SCAN+rVV10's in the fates. Those and the uptakes are a freshly dosed layer's, before any co-reactant. A star marks what is bound to the surface, and ·H a molecule or ligand that has taken up a hydrogen.", "rates": {"about": "Rates are by transition-state theory, from each named method's energies on r²SCAN+rVV10's structures, with a value for each temperature. The spread is the range of the methods' logarithms. rev-vdW-DF2 and optB88-vdW are close kin, so their agreement shows little. Gases are ideal, with their translation, rigid rotation, symmetry number and spin. Calculated vibrations are r²SCAN+rVV10's harmonic ones, of the whole molecule and of the surface's light atoms that it engages. A small imaginary one counts as real, and any under 50 cm⁻¹ is raised to that. Vibrations from the clean face are r²SCAN+rVV10's harmonic ones for the same sort of state without the inhibitor, so they leave out any entropy that crowding takes. Estimated vibrations come from a rule of ours, which turns a gas's rigid motions into soft vibrations and is fitted to calculated ones, so their prefactors are only typical ones. On 919 calculated states, most of them outside that fit, it misses the free energy's thermal part by 12% on average (about 13-fold in a rate at 280 °C), and by far more with bulky ligands, so it's shifted to match a like calculated state where there is one. Every site is taken to cover 0.2 nm², to match the calculated one, to ignore its neighbours and to trap each molecule that strikes it while it's empty. Desorption follows from that by detailed balance. “At once” marks a constant over kT/h, about 10¹³ s⁻¹, where this theory fails and no spread is given. A reaction's rate is how fast an unreacted site is converted for good, if that were its only reaction. A product can fall back until its by-product leaves, or until a further step uses it up, which is assumed to take a second. Only the time that a site spends unreacted is counted, so a rate can exceed that step's. A reaction with no barrier, whose product lies below the bound molecule, is taken straight from the gas, with no wait as that molecule, so its rate is an upper limit. A layer's group that leaves as a molecule counts as lost only once it's in the gas. An H atom that splits off an arriving molecule on a metal is assumed not to return. The rate includes the wait for a molecule, so it can't exceed the collisions, and methods that all reach that limit may still differ on the barrier. Tunnelling, other conformers and a weakly bound molecule's free gliding are left out, so the spread isn't the whole error. These are single steps on an ideal face, and not rates of growth.", "celsius": [150, 250, 350], "pressures_Pa": {"precursor": 10, "inhibitor": 100}}, "surfaces": {"Ru(0001)": {"is": "bare Ru(0001)", "work_function_eV": {"r²SCAN+rVV10": 5.15}}, "HfO₂": {"is": "amorphous HfO₂ with 6.7 OH per nm²", "note": "This is one patch of 1.2 nm² of one glass, whose sites differ from each other and from other patches'.", "slab's_band_edges_from_the_vacuum_eV": {"r²SCAN+rVV10": {"highest_filled": -5.69, "lowest_empty": -1.4}, "HSE06-D3(BJ)": {"highest_filled": -6.39, "lowest_empty": -1.07}}}}, "precursor_on_the_clean_surfaces": {"Ru(0001)": {"cell": "1.01 nm², 64 atoms before the gas, 3×3 k-points and 510 eV", "whole_molecule": {"held_by": "4 bonds between its Hf and the face's Ru and 3 bonds between its Cl and the face's Ru", "shortest_distances_Å": {"its Hf to the face's Ru": 2.54, "its Cl to the face's Ru": 2.45}, "its_most_stretched_bond": "Hf–Cl, by 10%", "bader_charge_of_the_bound_molecule_e": -0.32, "binding_energy_eV": {"r²SCAN+rVV10": -2.91, "rev-vdW-DF2": -2.4, "optB88-vdW": -2.38, "spread": "0.53 eV (18%)"}, "vibrations": "calculated", "desorption": {"log10_prefactor_per_second_at_250_C": 17.1, "log10_rate_constant_per_second": {"r²SCAN+rVV10": [-16.3, -9.9, -5.6], "rev-vdW-DF2": [-10.2, -5.0, -1.4], "optB88-vdW": [-9.9, -4.7, -1.2], "spread": [6.4, 5.2, 4.4]}}}, "fastest_reaction_by_r²SCAN+rVV10_at_250_C": {"equation": "HfCl₄ → HfCl₃* + Cl*", "doubts": ["Some of these results are doubtful; see the notes after them."], "sort": "scission of its Hf–Cl bond", "lengths_at_its_top_Å": {"Hf–Cl, parting": 4.21}, "bader_charge_of_the_gas's_atoms_at_its_end_e": -0.28, "barrier_eV": {"r²SCAN+rVV10": 0.1, "rev-vdW-DF2": 0.08, "optB88-vdW": 0.13, "spread": "0.05 eV (50%)"}, "top_eV": {"r²SCAN+rVV10": -2.82, "rev-vdW-DF2": -2.32, "optB88-vdW": -2.24, "spread": "0.58 eV (21%)"}, "reaction_energy_eV": {"r²SCAN+rVV10": -2.92, "rev-vdW-DF2": -2.41, "optB88-vdW": -2.32, "spread": "0.60 eV (21%)"}, "vibrations": "calculated", "log10_prefactor_per_second_at_250_C": 12.7, "notes_on_the_results": {"doubts": ["By r²SCAN+rVV10 at 250 °C its product mostly falls back, so its rate rests on the assumed further step, and would be higher if that is quicker, as when its parts move apart on the metal or one of them desorbs.", "Its saddle is very loose, or another motion's."]}}, "log10_rate_of_the_fastest_reaction_per_site_per_second": {"r²SCAN+rVV10": [0.2, 0.2, 0.2], "rev-vdW-DF2": [0.2, 0.2, 0.2], "optB88-vdW": [-0.5, -0.4, -0.3], "spread": [0.7, 0.6, 0.5]}}, "HfO₂": {"cell": "1.19 nm², 105 atoms before the gas, 1×1 k-points and 540 eV", "whole_molecule": {"held_by": "2 bonds between its Hf and the face's O, 1 bond between its Cl and the face's Hf and 2 hydrogen bonds between its Cl and the face's H", "shortest_distances_Å": {"its Hf to the face's O": 2.13, "its Cl to the face's Hf": 2.75, "its Cl to the face's H": 2.24}, "its_most_stretched_bond": "Hf–Cl, by 9%", "bader_charge_of_the_bound_molecule_e": -0.12, "binding_energy_eV": {"r²SCAN+rVV10": -2.85, "rev-vdW-DF2": -2.36, "optB88-vdW": -2.59, "HSE06-D3(BJ)": -3.03, "ωB97M-V": -3.01, "spread": "0.67 eV (24%)"}, "vibrations": "calculated", "desorption": {"log10_prefactor_per_second_at_250_C": 17.6, "log10_rate_constant_per_second": {"r²SCAN+rVV10": [-15.0, -8.7, -4.5], "rev-vdW-DF2": [-9.2, -4.1, -0.6], "optB88-vdW": [-11.9, -6.3, -2.5], "HSE06-D3(BJ)": [-17.2, -10.5, -6.0], "ωB97M-V": [-16.9, -10.3, -5.9], "spread": [8.0, 6.4]}}}, "fastest_reaction_by_r²SCAN+rVV10_at_250_C": {"equation": "O–H* + HfCl₄ → O–HfCl₃* + HCl", "sort": "exchange of its Cl with the face's O–H", "lengths_at_its_top_Å": {"O–H, parting": 1.39, "H–Cl, forming": 1.43, "Hf–O, forming": 1.88}, "barrier_eV": {"r²SCAN+rVV10": 1.2, "rev-vdW-DF2": 1.05, "optB88-vdW": 1.1, "HSE06-D3(BJ)": 1.26, "ωB97M-V": 1.41, "spread": "0.36 eV (30%)"}, "top_eV": {"r²SCAN+rVV10": -1.64, "rev-vdW-DF2": -1.31, "optB88-vdW": -1.49, "HSE06-D3(BJ)": -1.77, "ωB97M-V": -1.6, "spread": "0.46 eV (28%)"}, "reaction_energy_with_the_by_product_in_the_gas_eV": {"r²SCAN+rVV10": -1.53, "rev-vdW-DF2": -1.23, "optB88-vdW": -1.38, "HSE06-D3(BJ)": -1.68, "ωB97M-V": -1.65, "spread": "0.45 eV (29%)"}, "desorption_barrier_of_the_by_product_eV": {"r²SCAN+rVV10": 0.39, "rev-vdW-DF2": 0.37, "optB88-vdW": 0.41, "HSE06-D3(BJ)": 0.42, "ωB97M-V": 0.34, "spread": "0.08 eV (21%)"}, "vibrations": "calculated", "log10_prefactor_per_second_at_250_C": 12.5}, "log10_rate_of_the_fastest_reaction_per_site_per_second": {"r²SCAN+rVV10": [-0.6, 1.9, 3.5], "rev-vdW-DF2": [1.3, 3.3, 4.0], "optB88-vdW": [0.7, 2.9, 3.9], "HSE06-D3(BJ)": [-1.3, 1.3, 3.1], "ωB97M-V": [-1.5, 0.0, 2.0], "spread": [2.8, 3.3, 2.0]}, "other_reactions": [{"equation": "HfCl₄ → HfCl₃* + Cl*", "r²SCAN+rVV10": {"reaction_energy_eV": -2.65}, "notes_on_the_results": {"doubts": ["At 250 °C its product mostly falls back."]}}]}}, "inhibitor_on_the_clean_surfaces": {"Ru(0001)": {"cell": "1.01 nm², 64 atoms before the gas, 3×3 k-points and 540 eV", "whole_molecule": {"held_by": "5 bonds between its C and the face's Ru and 1 bond between its O and the face's Ru", "shortest_distances_Å": {"its C to the face's Ru": 2.13, "its O to the face's Ru": 2.17}, "its_most_stretched_bond": "C–C, by 5%", "bader_charge_of_the_bound_molecule_e": -0.63, "binding_energy_eV": {"r²SCAN+rVV10": -3.85, "rev-vdW-DF2": -3.3, "optB88-vdW": -3.03, "spread": "0.82 eV (21%)"}, "vibrations": "calculated", "desorption": {"log10_prefactor_per_second_at_250_C": 19.5, "log10_rate_constant_per_second": {"r²SCAN+rVV10": [-26.9, -18.0, -12.0], "rev-vdW-DF2": [-20.4, -12.7, -7.6], "optB88-vdW": [-17.2, -10.2]}}}, "fastest_reaction_by_r²SCAN+rVV10_at_250_C": {"equation": "PhPO₃H₂ → C₆H₆O₃P* + H*, by O–H scission", "sort": "scission of its O–H bond", "lengths_at_its_top_Å": {"O–H, parting": 1.23}, "bader_charge_of_the_gas's_atoms_at_its_end_e": -1.4, "barrier_eV": {"r²SCAN+rVV10": 0.22, "rev-vdW-DF2": 0.23, "optB88-vdW": 0.29, "spread": "0.07 eV (32%)"}, "top_eV": {"r²SCAN+rVV10": -3.63, "rev-vdW-DF2": -3.07, "optB88-vdW": -2.75, "spread": "0.88 eV (24%)"}, "reaction_energy_eV": {"r²SCAN+rVV10": -5.06, "rev-vdW-DF2": -4.38, "optB88-vdW": -4.09, "spread": "0.97 eV (19%)"}, "vibrations": "calculated", "log10_prefactor_per_second_at_250_C": 12.6}, "log10_rate_of_the_fastest_reaction_per_site_per_second": {"r²SCAN+rVV10": [5.3, 5.3, 5.2], "rev-vdW-DF2": [5.3, 5.3, 5.2], "optB88-vdW": [5.3, 5.3, 5.2], "spread": [0.0, 0.0, 0.0]}, "other_reactions": [{"equation": "PhPO₃H₂ → C₆H₆O₃P* + H*, by C–H scission", "r²SCAN+rVV10": {"reaction_energy_eV": -3.66}}]}, "HfO₂": {"cell": "1.19 nm², 105 atoms before the gas, 1×1 k-points and 540 eV", "whole_molecule": {"held_by": "1 bond between its O and the face's Hf and 2 hydrogen bonds between its H and the face's O", "shortest_distances_Å": {"its O to the face's Hf": 2.17, "its H to the face's O": 1.48}, "its_most_stretched_bond": "O–H, by 8%", "bader_charge_of_the_bound_molecule_e": -0.05, "binding_energy_eV": {"r²SCAN+rVV10": -2.12, "rev-vdW-DF2": -1.86, "optB88-vdW": -2.07, "HSE06-D3(BJ)": -2.25, "ωB97M-V": -2.06, "spread": "0.39 eV (18%)"}, "vibrations": "calculated", "desorption": {"log10_prefactor_per_second_at_250_C": 20.1, "log10_rate_constant_per_second": {"r²SCAN+rVV10": [-4.7, 0.0, 3.2], "rev-vdW-DF2": [-1.6, 2.6], "optB88-vdW": [-4.2, 0.5, 3.6], "HSE06-D3(BJ)": [-6.2, -1.2, 2.2], "ωB97M-V": [-4.0, 0.6, 3.8]}}}, "fastest_reaction_by_r²SCAN+rVV10_at_250_C": {"equation": "OH* + PhPO₃H₂ → C₆H₆O₃P* + H₂O, with further changes of bonds (one of its paths)", "sort": "condensation of its O–H with the face's O–H group", "lengths_at_its_top_Å": {"O–H, parting": 1.25, "H–O, forming": 1.16, "Hf–O, forming": 2.12}, "barrier_eV": {"r²SCAN+rVV10": 0.1, "rev-vdW-DF2": 0.08, "optB88-vdW": 0.12, "HSE06-D3(BJ)": 0.1, "ωB97M-V": 0.13, "spread": "0.05 eV (50%)"}, "top_eV": {"r²SCAN+rVV10": -2.02, "rev-vdW-DF2": -1.78, "optB88-vdW": -1.95, "HSE06-D3(BJ)": -2.15, "ωB97M-V": -1.93, "spread": "0.37 eV (18%)"}, "desorption_barrier_of_the_by_product_eV": "The products lie under 0.1 eV higher apart than where the path ended, which may be a strained state.", "vibrations": "calculated and estimated", "log10_prefactor_per_second_at_250_C": 12.4, "notes_on_the_results": {"doubts": ["Bonds other than its own changed too, and the energies include that."]}}, "log10_rate_of_the_fastest_reaction_per_site_per_second": {"r²SCAN+rVV10": [5.3, 5.3, 5.2], "rev-vdW-DF2": [5.3, 5.3, 5.2], "optB88-vdW": [5.3, 5.3, 5.2], "HSE06-D3(BJ)": [5.3, 5.3, 5.2], "ωB97M-V": [5.3, 5.3, 5.2], "spread": [0.0, 0.0, 0.0]}, "other_reactions": [{"equation": "PhPO₃H₂ → C₆H₆O₃P* + H*, by O–H scission", "r²SCAN+rVV10": {"reaction_energy_eV": -2.56}, "notes_on_the_results": {"doubts": ["No barrier was found."]}}, {"equation": "OH* + PhPO₃H₂ → C₆H₆O₃P* + H₂O (one of its paths)", "notes_on_the_results": {"doubts": ["No barrier was found."]}}]}}, "inhibitor_layers": {"Ru(0001)": {"form": "a layer of PC₆H₆O₃ from PhPO₃H₂, held by C–Ru and O–Ru bonds (PhPO₃H₂ → PC₆H₆O₃* + ½ H₂)", "molecules_in_the_cell": 3, "molecules_per_nm2": 1.9, "height_Å": 4.5, "bonds_to_the_face": {"O–Ru": {"for_each_molecule": 2.0, "mean_Å": 2.13}, "C–Ru": {"for_each_molecule": 4.0, "mean_Å": 2.23}}, "share_of_the_face_hidden_from_above": 0.87, "widest_opening_from_above_Å": 1.6, "widest_opening_with_one_missing_Å": 6.7}, "HfO₂": {"doubts": ["Some of these results are doubtful; see the notes after them."], "height_Å": 5.3, "bonds_to_the_face": {"O–Hf": {"for_each_molecule": 2.2, "mean_Å": 2.16}}, "hydrogen_bonds": {"the face's O–H to its O": {"for_each_molecule": 1.0, "mean_Å": 2.02}}, "share_of_the_face_hidden_from_above": 0.89, "widest_opening_with_one_missing_Å": 2.7, "face's_protons_left_in_the_cell": {"O–H": 6}, "loss_by_heat": {"equation": "C₆H₆O₃P* + H* → C₆H₆ + HO₃P*", "doubts": ["Some of these results are doubtful; see the notes after them."], "top_eV": {"r²SCAN+rVV10": 2.53, "rev-vdW-DF2": 2.3, "optB88-vdW": 2.25, "HSE06-D3(BJ)": 2.77, "ωB97M-V": 2.71, "spread": "0.52 eV (21%)"}, "reaction_energy_with_the_by_product_in_the_gas_eV": {"r²SCAN+rVV10": 2.76, "rev-vdW-DF2": 2.37, "optB88-vdW": 2.52, "HSE06-D3(BJ)": 3.06, "ωB97M-V": 2.84, "spread": "0.69 eV (25%)"}, "vibrations": "calculated", "log10_rate_per_molecule_per_second": {"r²SCAN+rVV10": [-16.8, -11.1, -7.2], "rev-vdW-DF2": [-14.1, -8.9, -5.3], "optB88-vdW": [-13.5, -8.4, -5.0], "HSE06-D3(BJ)": [-19.7, -13.4, -9.2], "ωB97M-V": [-19.0, -12.9, -8.7], "spread": [6.2, 5.0, 4.2]}, "notes_on_the_results": {"doubts": ["The layer is crowded, in that its weakest molecule gains 1.1 eV less than a lone one in r²SCAN+rVV10. Any one molecule's loss can relieve that, so a fast loss may only thin the layer."]}}, "notes_on_the_results": {"doubts": ["A lone molecule's first product reacted further as DFT relaxed it, and the layer is of what it became. In a crowded layer that might not happen."]}}}, "precursor_on_a_full_layer": {"Ru(0001)": {"cell": "1.57 nm², with 148 atoms in the slab and its layer, 2×2 k-points and a cutoff of 540 eV", "doubts": ["Some of these results are doubtful; see the notes after them."], "whole_molecule": {"held_by": "bonding of its Hf to an inhibitor's O, bonding of its Cl to the face's Ru and hydrogen bonding of its Cl to an inhibitor's H", "shortest_distances_Å": {"its Cl to the face's Ru": 2.48, "its Hf to an inhibitor's O": 2.1}, "height_of_its_Hf_above_the_undisturbed_layer's_highest_heavy_atom_Å": -0.4, "bader_charge_of_the_bound_molecule_e": -0.04, "binding_energy_eV": {"r²SCAN+rVV10": -1.92, "rev-vdW-DF2": -1.51, "optB88-vdW": -1.82, "spread": "0.41 eV (21%)"}, "vibrations": "estimated", "desorption": {"log10_prefactor_per_second_at_250_C": 17.6, "log10_rate_constant_per_second": {"r²SCAN+rVV10": [-4.6, -0.3, 2.5], "rev-vdW-DF2": [0.3, 3.6, 5.9], "optB88-vdW": [0.6, 3.3]}}}, "fastest_reaction_by_r²SCAN+rVV10_at_250_C": {"equation": "[C₆H₅O₃P]H* + HfCl₄ → [C₆H₅O₃P]HfCl₃* + HCl, where the inhibitor's group is in square brackets", "sort": "an attack at the inhibitor's own O–H", "lengths_at_its_top_Å": {"O–H, parting": 1.43, "H–Cl, forming": 1.42, "Hf–O, forming": 2.16}, "barrier_eV": {"r²SCAN+rVV10": 1.15, "rev-vdW-DF2": 0.91, "optB88-vdW": 1.01, "spread": "0.24 eV (21%)"}, "top_eV": {"r²SCAN+rVV10": -0.78, "rev-vdW-DF2": -0.61, "optB88-vdW": -0.81, "spread": "0.20 eV (26%)"}, "reaction_energy_with_the_by_product_in_the_gas_eV": {"r²SCAN+rVV10": -0.51, "rev-vdW-DF2": -0.4, "optB88-vdW": -0.56, "spread": "0.16 eV (31%)"}, "desorption_barrier_of_the_by_product_eV": {"r²SCAN+rVV10": 0.62, "rev-vdW-DF2": 0.59, "optB88-vdW": 0.64, "spread": "0.05 eV (8%)"}, "vibrations": "estimated", "log10_prefactor_per_second_at_250_C": 13.1}, "log10_rate_of_the_fastest_reaction_per_site_per_second": {"r²SCAN+rVV10": [-0.4, 2.1, 3.7], "rev-vdW-DF2": [2.4, 3.9, 3.8], "optB88-vdW": [1.1, 3.3, 4.0], "spread": [2.8, 1.8, 0.3]}, "notes_on_the_results": {"doubts": ["The search moved inhibitors by up to 2.6 Å across the face, and the energies include that. No barrier to those moves was calculated, so the layer may block more than this shows."]}}}, "precursor_on_a_layer_with_one_molecule_missing": {"Ru(0001)": {"cell": "1.57 nm², with 132 atoms in the slab and its layer, 2×2 k-points and a cutoff of 540 eV", "not_searched": ["No further reaction was searched, since in the learned potential the precursor reacts freely with the face itself."], "whole_molecule": {"held_by": "bonding of its Hf to the face's Ru and bonding of its Cl to the face's Ru", "shortest_distances_Å": {"its Cl to the face's Ru": 2.53, "its Hf to the face's Ru": 2.47}, "height_of_its_Hf_above_the_undisturbed_layer's_highest_heavy_atom_Å": -1.8, "bader_charge_of_the_bound_molecule_e": -0.5, "binding_energy_eV": {"r²SCAN+rVV10": -3.1, "rev-vdW-DF2": -2.58, "optB88-vdW": -2.63, "spread": "0.52 eV (17%)"}, "vibrations": "estimated", "desorption": {"log10_prefactor_per_second_at_250_C": 17.6, "log10_rate_constant_per_second": {"r²SCAN+rVV10": [-18.6, -11.7, -7.0], "rev-vdW-DF2": [-12.4, -6.7, -2.8], "optB88-vdW": [-13.0, -7.2, -3.2], "spread": [6.2, 5.0, 4.2]}}}, "fastest_reaction_by_r²SCAN+rVV10_at_250_C": {"equation": "HfCl₄ → its products* (Hf–Cl parted)", "doubts": ["Some of these results are doubtful; see the notes after them."], "sort": "the reaction of a pose as DFT relaxed it", "vibrations": "estimated", "notes_on_the_results": {"doubts": ["No barrier was found on the path to its product, so its rate is an upper limit.", "That nothing hinders its way from the gas is the learned potential's finding alone."]}}, "log10_rate_of_the_fastest_reaction_per_site_per_second": {"r²SCAN+rVV10": [4.2, 4.1, 4.1], "rev-vdW-DF2": [4.2, 4.1, 4.1], "optB88-vdW": [4.2, 4.1, 4.1], "spread": [0.0, 0.0, 0.0]}, "other_reactions": [{"equation": "HfCl₄ → HfCl₃* + Cl*"}]}, "HfO₂": {"cell": "1.19 nm², with 147 atoms in the slab and its layer, 1×1 k-points and a cutoff of 540 eV", "doubts": ["Some of these results are doubtful; see the notes after them."], "whole_molecule": {"held_by": "bonding of its Hf to an inhibitor's O, bonding of its Cl to the face's Hf, bonding of its Hf to the face's O and hydrogen bonding of its Cl to the face's H", "shortest_distances_Å": {"its Hf to the face's O": 2.34, "its Cl to the face's Hf": 2.68, "its Hf to an inhibitor's O": 2.12}, "height_of_its_Hf_above_the_undisturbed_layer's_highest_heavy_atom_Å": -2.7, "bader_charge_of_the_bound_molecule_e": -0.07, "binding_energy_eV": {"r²SCAN+rVV10": -1.55, "rev-vdW-DF2": -1.3, "optB88-vdW": -1.65, "HSE06-D3(BJ)": -1.65, "ωB97M-V": -1.8, "spread": "0.50 eV (32%)"}, "vibrations": "estimated", "desorption": {"log10_prefactor_per_second_at_250_C": 17.7, "log10_rate_constant_per_second": {"r²SCAN+rVV10": [0.0, 5.7], "rev-vdW-DF2": [3.0, 5.8, 7.7], "optB88-vdW": [-1.2, 2.5, 4.9], "HSE06-D3(BJ)": [-1.3, 2.4, 4.8], "ωB97M-V": [-3.0, 1.0, 3.7]}}}, "fastest_reaction_by_r²SCAN+rVV10_at_250_C": {"equation": "[C₆H₅O₃P]H* + HfCl₄ → [C₆H₅O₃P]HfCl₃* + HCl, where the inhibitor's group is in square brackets", "doubts": ["Some of these results are doubtful; see the notes after them."], "sort": "an attack at the inhibitor's own O–H", "lengths_at_its_top_Å": {"O–H, parting": 1.41, "H–Cl, forming": 1.43, "Hf–O, forming": 2.22}, "barrier_eV": {"r²SCAN+rVV10": 0.66, "rev-vdW-DF2": 0.7, "optB88-vdW": 0.75, "HSE06-D3(BJ)": 0.68, "ωB97M-V": 0.81, "spread": "0.15 eV (23%)"}, "top_eV": {"r²SCAN+rVV10": -0.89, "rev-vdW-DF2": -0.6, "optB88-vdW": -0.89, "HSE06-D3(BJ)": -0.98, "ωB97M-V": -0.98, "spread": "0.38 eV (43%)"}, "reaction_energy_with_the_by_product_in_the_gas_eV": {"r²SCAN+rVV10": -0.78, "rev-vdW-DF2": -0.56, "optB88-vdW": -0.8, "HSE06-D3(BJ)": -0.96, "ωB97M-V": -1.02, "spread": "0.46 eV (59%)"}, "desorption_barrier_of_the_by_product_eV": {"r²SCAN+rVV10": 0.34, "rev-vdW-DF2": 0.27, "optB88-vdW": 0.34, "HSE06-D3(BJ)": 0.3, "ωB97M-V": 0.31, "spread": "0.07 eV (21%)"}, "vibrations": "calculated and estimated", "log10_prefactor_per_second_at_250_C": 13.1, "notes_on_the_results": {"doubts": ["Other bonds changed too, or an inhibitor was pushed up, and the energies include that."]}}, "log10_rate_of_the_fastest_reaction_per_site_per_second": {"r²SCAN+rVV10": [4.1, 4.1, 4.1], "rev-vdW-DF2": [4.1, 4.1, 3.9], "optB88-vdW": [4.1, 4.1, 4.1], "HSE06-D3(BJ)": [4.1, 4.1, 4.1], "ωB97M-V": [3.8, 4.1, 4.1], "spread": [0.3, 0.0, 0.2]}, "other_reactions": [{"equation": "HfCl₄ → HfCl₃* + Cl*", "doubts": ["Some of these results are doubtful; see the notes after them."], "r²SCAN+rVV10": {"top_eV": -0.63}, "notes_on_the_results": {"doubts": ["At 250 °C its product mostly falls back.", "Other bonds changed too, or an inhibitor was pushed up, and the energies include that."]}}], "notes_on_the_results": {"doubts": ["Other bonds changed too, or an inhibitor was pushed up, and the energies include that."]}}}, "comparison": {"about": "These are calculated steps on ideal slabs, and no forecast of whether or where a film grows, even where the methods agree. A rule that we built on such steps called 22 of 50 published cases of selective deposition rightly (44%), where always saying “no selectivity” gets 25. What follows comes from the same states as the rates above. The precursor's uptake is how often an empty site gains it for at least a second. Where the bound molecule stays that long, every collision is assumed to count, less any that a calculated saddle before that state turns back. Otherwise it's the collisions times the chance of its likeliest reaction that leaves its central atom there. It has a range where a product can fall back or carry that atom off, or where the whole molecule, if it ignored its neighbours, would fill most sites but leaves within a second, as the further step that uses that state up takes a second or no time. Where r²SCAN+rVV10 has a by-product leave within that second, its calculated exit is the further step, and gives no range. By our own criterion the inhibitor stays where a lone molecule takes the layer's form within 100 s at 100 Pa, and then can't return to the gas within a second. A form that loses an H to a metal, or an acidic one to a bare metallic nitride's N or a metal's adsorbed O (whose hop to the metal is assumed), stays instead unless it's over 0.2 eV uphill in free energy, with that H adsorbed or gone as H₂ at 0.1 Pa, and always where we lack the H's energy. The layer is then taken to be complete, unless heat removes one of its molecules, or takes one over the top of a scission on a metal (other than a β hydrogen's), within a second, which may only thin it, and the precursor then has no rate. Nor has it where a form that wouldn't last crosses such a top, or loses one of two fragments other than H, sooner than it returns to the gas. Otherwise, where no form stays the surface is taken to be clean, though a few molecules may still break there, and where only another form does, whose layer wasn't calculated, the precursor has no rate. A layer is full by our own cut-off on what a further molecule gains, and a missing molecule's site is as it was before the inhibitor came. Further bonds, cross-links and reactions of a molecule's leftover ligands are left out, and only a few sorts of loss were searched. A form that has given off a by-product is assumed not to return, though on a hydroxylated oxide it might, by taking a neighbouring OH's proton.", "the_inhibitor's_fate": {"Ru(0001)": {"note": "These leave out its decomposition, which has no calculated rate.", "r²SCAN+rVV10": ["stays unless it decomposes", "stays unless it decomposes", "stays unless it decomposes"], "rev-vdW-DF2": ["stays unless it decomposes", "stays unless it decomposes", "stays unless it decomposes"], "optB88-vdW": ["stays unless it decomposes", "stays unless it decomposes", "stays unless it decomposes"]}, "HfO₂": {"r²SCAN+rVV10": ["stays as fragments", "stays as fragments", "stays as fragments"], "rev-vdW-DF2": ["stays as fragments", "stays as fragments", "stays as fragments"], "optB88-vdW": ["stays as fragments", "stays as fragments", "stays as fragments"], "HSE06-D3(BJ)": ["stays as fragments", "stays as fragments", "stays as fragments"], "ωB97M-V": ["stays as fragments", "stays as fragments", "stays as fragments"]}}, "log10_of_the_precursor's_uptake_on_Ru(0001)_over_that_on_HfO₂": {"without the inhibitor": {"r²SCAN+rVV10": [0.0, 0.0, 0.0], "rev-vdW-DF2": [0.0, 0.0, 0.0], "optB88-vdW": [0.0, 0.0, 0.0], "spread": [0.0, 0.0, 0.0]}}, "at_250_C": {"the inhibitor": "By r²SCAN+rVV10, on Ru(0001) the inhibitor stays unless it decomposes, and on HfO₂ it stays as fragments. On Ru(0001) one more molecule would still lower the free energy, by about 0.5 eV, so a real layer may be denser, and may block better. On Ru(0001) no rate is given for the layer's loss by heat or H₂O. On HfO₂ the layer is of what a lone molecule went on to become (PhPO₃H₂ + OH* → PC₆H₅O₃* + H* + H₂O) after condensation of its O–H with the face's O–H group, which might not happen in a crowd. On HfO₂ no rate is given for the layer's loss by H₂O. The film's own surface is like HfO₂, so in this model further doses of the inhibitor would fare on the film as they do there.", "without the inhibitor": "By r²SCAN+rVV10, on Ru(0001) the precursor binds by 2.9 eV and stays, and is assumed to be taken up at every collision, which is an upper limit, as any barrier on its way in is left out. On HfO₂ the precursor binds by 2.8 eV and stays, and is assumed to be taken up at every collision, which is an upper limit, as any barrier on its way in is left out. Its calculated uptake is within tenfold on the two by all 3 methods. It's over 1 s⁻¹ on both by all 3 methods."}}}